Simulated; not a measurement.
{"material": "amorphous SiO₂/largely crystalline HfO₂ with an oxide layer of 75% Ti and 25% Tc", "family": "dipole layers between amorphous silica and largely crystalline hafnia", "design": {"dopant": "Tc", "codopant": "Ti", "share": 75}, "added_cations_1e14_per_cm2": {"Tc": 1.81, "Ti": 5.44}, "method": "Learned potentials made this structure. NEP89 quenched the two films, and PET-MAD relaxed them, and then, with every mass set to 25 u, melted the middle of the stack at 5000 K, held it at 3200 K for 4.5 ps, cooled it to 1400 K in 9 ps and then to 100 K, and relaxed it. r²SCAN in our DFT code at 500 eV (PAW, Γ point, dipole correction) then relaxed it for up to 12 steps, towards 0.12 eV/Å. Atoms tagged 0 stayed where the potentials put them, and those tagged 2 moved as one body. The undoped stacks' and crystalline oxides' values were calculated beforehand in our DFT code, with the same PAW files. A threshold shift is the vacuum step of a blank, which is the same stack with a layer of HfO₂, less this stack's. In trials with Tc alone, no chain of bonds joined the silica to the hafnia in 8 of 11 cells. The shift of such a cell is that of two separate faces with the oxide between them, and not of a bonded gate stack.", "check_against_measurements": {"summary": "This method missed its check against measured shifts twice. At first, against the stack with no layer, only three of La, Al, Y, Mg and Sc had the right sign, where four were asked. The blank was brought in after that, and Ti, Ta, Sr and three lanthanides were tried, the last with Y standing in for them in the melt. Differences between layers were then 0.32 V off (root mean square), where 0.25 was allowed and predicting no change gives 0.44. Against the blank, ten of the 11 shifts were too negative, and two of the three measured as positive weren't reproduced. The most negative shift was about twice the largest reported for it, and for the four new elements with negative measured shifts, differences were no better than predicting none. So the check supports a large change's direction, and not its size. Most measured doses are unknown, and two values are inferred from abstracts. The other elements, and the gap, thickness and energy, are unchecked.", "properties": {"threshold shift": {"bar": "missed, with differences between layers 0.32 V off, where 0.25 was allowed and predicting no change gives 0.44, and two of three measured positive shifts not reproduced", "least_change_taken_as_resolved": "0.75 V"}}}, "limits": "There is no silicon channel, gate metal or fixed charge, and the layer was put at the interface by hand. The potentials have no explicit long-range electrostatics. PET-MAD's energies favour large dipoles more than r²SCAN's do, so it probably exaggerates differences between layers. The slab's free faces can set its gap. The melt's height is fixed by an assumed volume for each oxide, which the added thickness mostly repeats.", "zero_of_the_shifts": "The blank only adds HfO₂ to HfO₂, which should shift nothing, yet its vacuum step lies 0.26 ± 0.05 V from that of the stack with no layer, for an unknown cause. So the zero of these shifts is unsure by about that much, and those from the blank were mostly more negative than the measured ones.", "cells": 114, "threshold_shift_V": {"mean": -0.349, "standard_error": 0.079}, "added_thickness_angstrom": {"mean": 3.34, "standard_error": 0.025}, "slab_gap_r2SCAN_plus_HSE06_opening_eV": {"mean": 2.112, "standard_error": 0.056}, "energy_per_cation_from_crystalline_oxide_eV": {"mean": 0.128, "standard_error": 0.034}, "single_cells_shifts_V": [0.24, -0.38, -0.39, -0.83, 0.26, -0.03, -0.7, -0.64, -1.95, -1.2, -1.27, -2.44, -0.43, -0.76, 0.14, 0.45, -0.33, 0.28, -0.21, -0.37, 1.12, -0.73, -0.89, -0.07, -0.73, -1.36, -1.01, 0.16, 0.6, -1.45, -0.51, 0.15, 0.89, 0.19, -1.42, 1.07, -1.17, -1.08, 0.01, -0.44, 0.14, 0.47, 0.03, 0.76, -0.18, -1.22, -0.44, -0.18, 0.76, -1.09, -1.35, -0.46, -0.72, 0.07, 0.49, -0.84, -0.75, -0.66, 0.16, -1.13, -0.05, -0.32, 1.04, 0.0, -1.08, 0.07, -0.32, -0.95, -1.44, -0.44, -0.62, 1.52, -0.71, 0.1, -0.78, -1.11, -0.54, 1.35, -1.67, -0.21, 1.27, -0.86, 0.19, 0.98, 1.72, 0.06, -0.6, 0.08, -0.93, -0.78, 0.82, -0.29, 1.22, -0.25, 0.11, 0.13, -2.57, -2.03, -0.23, -0.15, -0.18, -0.15, -0.48, -0.52, -0.95, -1.57, -0.97, -2.96, -0.9, -0.33, -0.04, 0.2, 0.9, -0.21], "report": "Means over 114 cells, each ± its standard error. Learned potentials melted, quenched and relaxed them, and r²SCAN relaxed their middles further.\nLeft out: 14 because the gap was under 0.2 eV.\nThreshold shift from the blank: −0.35 ± 0.08 V. Single cells scatter by 0.84 V, with quartiles of −0.86, −0.33 and +0.14 V.\nThat is a dipole of −0.13 ± 0.03 D for each added cation, counted positive where the hafnia's side is positive.\nFrom the stack with no layer, the shift would be −0.10 ± 0.08 V. The check against measurements didn't settle which zero is better.\nFormal ionic charges on the same atoms, with no electronic screening, would give −0.26 ± 0.60 V from the blank.\nIn 3 of the cells, HSE06 at fixed atoms moves the shift by −0.04 ± 0.01 V. That isn't included.\nNo measured shift was compared for Tc.\nMeasured with Ti alone, in other stacks: about +0.25 V for 1 nm of its oxide (Maeng et al., Applied Physics Letters 96, 082905, 2010).\nTc: effective coordination number 4.1, with Tc–O bonds of 1.74 Å. Of its oxygens, 9% also bind Si and 39% Hf. Its depths have a standard deviation of 1.6 Å.\nTi: effective coordination number 4.3, with Ti–O bonds of 1.87 Å. Of its oxygens, 27% also bind Si and 57% Hf. Its depths have a standard deviation of 2.2 Å.\nAgainst the stack with no layer, Si–O–Si bridges change by −0.4 ± 0.2 a cell, and oxygens on just one Si by +0.8 ± 0.4. Against the blank, whose HfO₂ itself opens about two bridges, they change by +1.7 ± 0.2 and −3.4 ± 0.4.\nCells with an O–O bond: 3.\nThickness added to the stack with no layer: +3.34 ± 0.03 Å. The melt was held 3.21 Å taller, by an assumed 44.2 Å³ for each added cation with its oxygen, so this thickness mostly repeats an input.\nGap of the whole slab: 2.11 ± 0.06 eV, against 5.09 in the blank. It is r²SCAN's mean of 1.21 eV, plus the 0.90 eV that HSE06 adds in 3 of the cells.\nIn r²SCAN the highest filled state lies 93% on O, with 53% in the two unmelted outer layers. In r²SCAN the lowest empty state lies 48% on Tc, 47% on O, with 0% in the two unmelted outer layers. A state's shares are as our DFT code divides it among the atoms, and another division would give other shares.\nEnergy to take in a cation from Tc₂O₇ (space group 61, at its PBEsol structure) and TiO₂ (space group 136, relaxed in r²SCAN in VASP): +0.13 ± 0.03 eV. It includes what the fast quench leaves in the glass.\nIn trials with Tc alone, no chain of bonds joined the silica to the hafnia in 8 of 11 cells. The shift of such a cell is that of two separate faces with the oxide between them, and not of a bonded gate stack.\nr²SCAN's root mean square force on the melted atoms was 0.28 eV/Å before it relaxed them. The largest force left in a cell has a median of 0.10 eV/Å, and is at most 3.29.", "run_times": ["melt and quench of 2 cells with the learned potential PET-MAD, 64 runs (171 atoms): 2,274 to 5,690 s each on 4 vCPUs (AMD EPYC, Intel Xeon).", "r²SCAN relaxation in our DFT code, 128 runs (171 atoms): 137 to 883 s each on 16 vCPUs (AMD EPYC, Intel Xeon).", "HSE06 single point in our DFT code, 3 runs (171 atoms): 1,009 to 1,162 s each on 16 vCPUs (AMD EPYC)."]}